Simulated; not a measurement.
{"formula": "La6As2P3Te", "space_group": "C2/m", "property": "Bader charges", "method": {"name": "r²SCAN+rVV10, with Bader's analysis of the density", "program": "our DFT code", "known_error": "In our tests on over 100 crystals, our DFT code's and VASP's mean charges of an element differed by 0.01 e in the median, and by about 0.3 e at most, in perchlorates, where our DFT code's match a calculation with all the electrons."}, "notes": ["A Bader charge is not an oxidation state: in a salt it's usually smaller, and in an alloy it also counts how the atoms share the space.", "Our own script averages the atoms' charges, and gives any maximum of the density on a bond between two like atoms of a non-metal or metalloid to those atoms.", "Electrons between the atoms, as in an electride, count as an atom's unless the density has a maximum there.", "The values leave out spin–orbit coupling."], "structure": {"cell": {"a": 18.978, "b": 4.341, "c": 8.736, "beta": 103.45}, "sites": [["La", "4i", 0.1665, 0, 0.0857], ["La", "4i", 0.1738, 0, 0.5843], ["La", "4i", 0.4989, 0, 0.7694], ["As", "4i", 0.3338, 0, 0.1677], ["P", "2a", 0, 0, 0], ["P", "4i", 0.335, 0, 0.6671], ["Te", "2c", 0, 0, 0.5]], "relaxed_in": "r²SCAN+rVV10", "starting_structure": "a calculated one from the Alexandria database"}, "values": {"mean_charges_e": {"La": 1.67, "As": -1.7, "P": -1.77, "Te": -1.29}, "mean_basin_volumes_Å3": {"La": 22.9, "As": 36.0, "P": 33.5, "Te": 39.9}}, "ground_state": {"method": "r²SCAN+rVV10", "program": "our DFT code", "energy_above_hull_meV_per_atom": 4, "magnetic_order": "none"}, "run_times": {"this_property": ["Our DFT code, r²SCAN+rVV10 single point with Bader charges (12 atoms, 288 k-points): 27 s on 16 vCPUs (AMD EPYC)."]}}